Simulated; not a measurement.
{"material": "amorphous Zr₆₂Ti₃₈ oxide", "nominal_atomic_percent": {"O": 66.67, "Ti": 12.67, "Zr": 20.67}, "how_its_cells_were_made": "The learned potential PET-MAD-S 1.6 cooled 6 melts of about 102 atoms (starting temperature 3600 to 4300 K) at 78 to 94 K/ps, with its pressure corrected to DFT's, to 45% of their starting temperature, and then to 300 K in a few ps. VASP, in r²SCAN+rVV10 without spin, then relaxed each glass's atoms and volume at 0 K. Springs kept the hot anions from pairing. So fast a quench leaves more disorder than a real glass has, and the composition may really crystallise or unmix.", "cell": "Number 6 of 6. One cell's values scatter about the glass's.", "atoms_in_the_cell": {"O": 68, "Ti": 13, "Zr": 21}, "structure": {"method": "A learned potential's quench, last relaxed in r²SCAN+rVV10 by our DFT code.", "cubic_cell_side_angstrom": 10.622, "positions_angstrom": {"O": [[5.87, 3.12, 2.13], [10.06, 0.98, 8.82], [7.85, 2.43, 5.62], [2.88, 9.08, 6.24], [3.42, 6.96, 0.08], [1.48, 6.72, 2.23], [4.73, 1.36, 7.82], [3.98, 9.26, 9.08], [8.55, 6.26, 9.76], [0.15, 8.88, 1.21], [10.39, 6.13, 4.69], [2.88, 2.18, 9.63], [7.69, 10.52, 7.05], [1.53, 4.27, 5.33], [1.6, 9.12, 9.8], [0.88, 1.42, 3.71], [2.8, 7.08, 8.05], [2.14, 0.22, 8.07], [2.86, 3.37, 7.29], [5.79, 4.1, 4.49], [3.62, 10.5, 3.91], [6.94, 6.01, 7.61], [6.66, 6.85, 4.51], [5.3, 5.62, 1.78], [6.17, 0.69, 2.38], [0.03, 4.63, 0.73], [6.54, 9.07, 3.24], [3.62, 2.71, 3.58], [5.32, 9.02, 5.76], [4.44, 7.88, 3.12], [10.19, 2.16, 0.96], [8.93, 8.18, 4.28], [1.25, 3.92, 2.78], [8.31, 2.12, 2.85], [4.54, 5.99, 6.15], [9.81, 10.56, 2.93], [8.13, 3.54, 0.27], [7.32, 2.13, 9.08], [7.98, 0.65, 0.45], [10.12, 10.27, 5.75], [8.14, 8.19, 1.42], [0.45, 6.89, 10.24], [1.35, 8.97, 3.91], [4.7, 0.56, 0.42], [5.37, 3.51, 10.05], [0.45, 8.51, 7.35], [8.93, 4.18, 8.13], [2.78, 9.38, 1.38], [5.55, 1.2, 5.43], [0.56, 5.37, 7.5], [6.42, 8.48, 8.76], [8.25, 5.62, 2.59], [8.15, 5.16, 5.62], [5.92, 3.76, 7.4], [10.46, 2.34, 6.41], [9.78, 3.54, 4.18], [3.46, 4.85, 9.02], [7.8, 0.21, 4.36], [1.89, 1.13, 1.09], [0.7, 3.29, 9.33], [3.43, 5.5, 3.74], [5.78, 6.11, 9.88], [3.34, 4.08, 1.17], [8.51, 8.12, 6.82], [2.02, 6.81, 5.36], [5.57, 8.51, 0.85], [2.34, 1.54, 5.81], [9.05, 8.82, 9.37]], "Ti": [[9.05, 1.87, 10.17], [6.19, 5.13, 5.99], [4.17, 3.01, 8.55], [1.59, 5.6, 3.67], [1.79, 7.76, 0.71], [5.03, 7.99, 9.84], [7.78, 7.44, 8.38], [2.01, 2.72, 4.34], [4.25, 5.28, 10.61], [9.55, 7.92, 0.22], [4.46, 4.25, 2.82], [2.2, 8.73, 8.06], [8.55, 6.33, 4.25]], "Zr": [[2.57, 5.41, 6.99], [9.57, 9.96, 7.69], [3.94, 7.65, 5.01], [1.33, 1.99, 7.75], [9.55, 1.38, 4.58], [9.95, 4.29, 6.1], [6.21, 1.89, 0.57], [1.14, 10.35, 2.52], [10.33, 5.12, 9.38], [6.72, 1.67, 7.13], [7.12, 4.49, 9.13], [8.0, 10.19, 2.29], [6.53, 2.16, 3.93], [4.63, 9.85, 2.36], [7.26, 9.12, 5.34], [6.4, 7.18, 2.33], [0.25, 8.23, 5.28], [2.91, 0.12, 10.15], [3.81, 0.23, 5.98], [9.38, 3.79, 2.14], [1.55, 3.09, 0.65]]}}, "density": {"method": "The volume that VASP's r²SCAN+rVV10 gave after the learned potential's quench.", "known_error": "It was 4% from the measured density (root mean square) in 45 oxide glasses and dense films.", "g_per_cm3": 5.02}, "thermal_conductivity": {"method": "Calculated by the harmonic theory of Allen and Feldman, in r²SCAN+rVV10 without spin, by our plane-wave PAW DFT code. That relaxed the cell's atoms again at its volume, to 0.003 eV/Å, and found its force constants by perturbation theory, at 500 eV and Γ. They were interpolated to 4×4×4 wavevectors, with the long-ranged forces of the Born charges. A mode's diffusivity sums its couplings to the others by the heat flux, and we gave that sum's delta function a Gaussian's standard deviation of 1.2 meV, which is four spacings of the lower half of the modes. The modes have Bose–Einstein statistics, and the structure is frozen at every temperature. Anharmonicity, the long free paths of sound waves, any electrons' heat and a film's interfaces are left out.", "known_error": "It usually reads low, and it failed its check on films. For about 55 bulk oxide glasses at room temperature, it gave a median 0.8 of the measured value, and 0.65 to 1.1 for eight in ten. About a quarter of those were measured as diffusivities, which we multiplied by our own heat capacities. For 19 oxide and nitride films the median was 0.8 too, but that range was 0.5 to 1.6, and it predicted the changes between one laboratory's films no better than assuming none. In–Zn and In–Ga–Zn oxides read 0.45 to 0.75, and no oxide of Hf or Zr could be checked. Other temperatures are nearly unchecked, and the cold values can be much lower still, as Si₃N₄'s was at 100 K.", "at_300_k_w_per_m_k": 1.12, "along_x_y_and_z_at_300_k_w_per_m_k": [1.12, 1.12, 1.13], "by_temperature_w_per_m_k": {"100 K": 0.501, "150 K": 0.74, "200 K": 0.913, "250 K": 1.04, "300 K": 1.12, "400 K": 1.23, "500 K": 1.29, "600 K": 1.32}}, "dielectric_response": {"method": "Perturbation theory in r²SCAN+rVV10 by our DFT code, on a shifted 2×2×2 mesh, with the ions' part from the harmonic modes at Γ. One soft mode can dominate that part in a cell.", "known_error": "These weren't themselves checked against measurements. In 356 oxide cells both constants were a median 2% above those of a method in VASP, whose static constant erred by about 25% against measured oxides. That one was 1.6 to 1.8 times too high for five of nine films with much La or Zr, and only 0.4 to 0.6 of the four highest measured constants, those of Nb₂O₅, SrTa₂O₆, LaLuO₃ and a bismuth borate.", "electronic_dielectric_constant": 5.17, "static_dielectric_constant": 30.5, "mean_born_charges_e": {"O": -2.66, "Ti": 5.2, "Zr": 5.38}}, "run_times": ["r²SCAN+rVV10 relaxation, perturbation theory with a field and Allen–Feldman sums in our DFT code (102 atoms): 583 s on 16 vCPUs (AMD EPYC)."]}